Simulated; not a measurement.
{"formula": "La2Mg2Ni15", "space_group": "R-3m", "property": "Bader charges", "method": {"name": "r²SCAN, with Bader's analysis of the density", "program": "our DFT code", "known_error": "In our tests on over 100 crystals, our DFT code's and VASP's mean charges of an element differed by 0.01 e in the median, and by about 0.3 e at most, in perchlorates, where our DFT code's match a calculation with all the electrons."}, "notes": ["Sites are numbered by element in the order of the structure's list, and are given only where an element's atoms differ by 0.05 e or more.", "A Bader charge is not an oxidation state: in a salt it's usually smaller, and in an alloy it also counts how the atoms share the space.", "Our own script averages the atoms' charges, and gives any maximum of the density on a bond between two like atoms of a non-metal or metalloid to those atoms.", "Electrons between the atoms, as in an electride, count as an atom's unless the density has a maximum there.", "The remaining notes are on the crystal's structure and ground state.", "r²SCAN can give a metal moments that are too large, or that the real one lacks, and can choose the wrong order."], "structure": {"cell": {"a": 8.426, "c": 12.297}, "sites": [["La", "6c", 0, 0, 0.3514], ["Mg", "6c", 0, 0, 0.1022], ["Ni", "9d", 0.5, 0, 0.5], ["Ni", "18f", 0.2957, 0, 0], ["Ni", "18h", 0.1656, 0.8344, 0.176]], "relaxed_in": "r²SCAN", "starting_structure": "a calculated one from the Alexandria database"}, "values": {"mean_charges_e": {"La": 1.43, "Mg": 1.56, "Ni": -0.4}, "charges_of_unlike_sites_e": {"Ni1": -0.49, "Ni2": -0.35, "Ni3": -0.4}, "mean_basin_volumes_Å3": {"La": 19.4, "Mg": 5.3, "Ni": 13.5}}, "ground_state": {"method": "r²SCAN", "program": "our DFT code", "energy_above_hull_meV_per_atom": 53, "magnetic_order": "ferromagnetic"}, "run_times": {"this_property": ["Our DFT code, r²SCAN single point with Bader charges (19 atoms, 400 k-points, spin-polarised): 97 s on 16 vCPUs (Intel Xeon)."]}}